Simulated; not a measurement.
{"material": "I4/mmm MoSi₂(001) on I4₁md TaP(001)", "family": "joints between two conductors", "design": {"substrate": "TaP", "film": "MoSi2", "fit": 1}, "method": "One abrupt interface between two stoichiometric slabs in vacuum, at 0 K, with the film strained to the substrate. Indices are on the axes of each space group's standard setting. Each crystal was relaxed beforehand in r²SCAN+rVV10 in VASP. The learned potential PET-MAD ranked its faces and endings, and with D3 chose the arrangement, and but for magnetic metals and some other magnets set the film's thinning and inner displacements and each slab's far face, which DFT holds as they are. On earlier builds of our DFT code (PAW, 480 eV, dipole correction), r²SCAN+rVV10 first relaxed up to 6 Å on each side of the interface, and the same atoms of each slab alone, for up to three pairs of endings. The reported pair is the one that then had the highest work of separation less the cost of its two cuts, which is the potential's less what the bare slabs gain in DFT. The (001) of TaP is cut with its metal outermost. Wherever its bare slab's outer plane isn't yet wholly of P, the method starts that slab again with its outer bilayer slid and turned over, so that each Ta lies over an atom of P in the next bilayer, and each P over one of Ta. The film is then joined to the substrate again. PET-MAD, with D3, tries 48 placings of the two relaxed slabs as rigid bodies, and r²SCAN+rVV10 relaxes the best. That cell ends 0.72 J/m² above the first, so the first is reported. In the reported joined cell, TaP's outer plane is still wholly of Ta. The other bare slab is the search's own, and may not be its lowest.", "check_against_measurements": {"summary": "The works were compared with published values for 30 pairs. The 6 pairs of solid elements, whose values rest on estimated surface energies, were 0.27 J/m² off (root mean square), but the 24 of a metal on a carbide, nitride or boride, mostly measured as liquid drops and then raised by 28% (the median by which the solid metals' calculated surface energies exceed their liquids' measured surface tensions), were 1.3 J/m² too high on average, and their differences hardly beat predicting none (1.15 against 1.26 J/m²). The work functions of 41 faces, nearly all of elements, were 0.31 eV off, and 0.11 eV too low on average. Works between other compounds, and the distance, are unchecked. About a fifth of the library was added after this comparison: most of its magnets, ordered alloys and semimetals, every crystal of over 24 atoms, and those with Pr, Nd or a noble gas.", "properties": {"work of separation": {"bar": "missed, with an error in a change of 1.18 J/m², against a bar of 0.45 and 1.44 for predicting no change", "least_change_taken_as_resolved": "1.45 J/m²"}, "contact potential": {"bar": "missed, with an error in a change of 0.41 eV, against a bar of 0.30 and 0.82 for predicting no change", "least_change_taken_as_resolved": "0.45 eV"}}}, "warnings": ["Nothing tests how far the two crystals would react in time, or whether this interface could be grown. Other faces, endings or oxygen contents can give very different values."], "caution": "Some of these results are doubtful; see the notes after them.", "substrate": {"formula": "TaP", "space_group": "I4_1md", "lattice_lengths_A": [3.318, 3.318, 11.35], "face": "(001)", "cells_in_the_ending": 1, "outer_planes_before_relaxing": "Ta, P at 0.9 Å, Ta at 2.8 Å", "on_the_relaxed_bare_face": "each element's outermost atom lies at a depth of 0.0 Å for P and 0.9 Å for Ta", "bare_work_function_eV": 4.44}, "film": {"formula": "MoSi2", "space_group": "I4/mmm", "lattice_lengths_A": [3.198, 3.198, 7.817], "face": "(001)", "cells_in_the_ending": 1, "outer_planes_before_relaxing": "Si, Mo at 1.3 Å, Si at 2.6 Å", "on_the_relaxed_bare_face": "each element's outermost atom lies at a depth of 0.0 Å for Si and 1.1 Å for Mo", "note": "The lattice lengths are the unstrained crystal's, and the bare levels the strained film's.", "bare_work_function_eV": 4.66}, "fit": "1 cell of MoSi₂(001) on 1 of TaP(001), with [010] along [010], in 11.0 Å² and 19 atoms; the film is strained by +3.8% and +3.8% in the plane and −0.5% along its normal", "values": {"work_of_separation_J_per_m2": 3.77, "shortest_distance_across_A": 2.54, "contact_potential_eV": 0.22}, "standard_errors": {}, "definitions": {"work_of_separation_J_per_m2": "The energy to part the interface into two relaxed slabs, with the film still strained.", "shortest_distance_across_A": "The shortest distance between an atom of the substrate and one of the film.", "contact_potential_eV": "The film's work function less the substrate's, on the bare faces that join."}, "search": ["the learned potential PET-MAD, with D3's dispersion, relaxed 32 placings, and has a work of separation of 5.38 J/m² for this one, against its own bare slabs", "TaP ends, before relaxing and in one cell of its face, in Ta, P at 0.9 Å, Ta at 2.8 Å", "MoSi₂ ends, before relaxing and in one cell of its face, in Si, Mo at 1.3 Å, Si at 2.6 Å"], "other_endings": [], "bonding": "shortest distance across 2.54 Å (Si–Ta, the film's atom first); contacts within 1.17 times their covalent radii and 0.7 Å of both atoms' shortest: Si–Ta 18.2 per nm² at 2.54 Å", "structure": {"cell_A": [[3.318, 0.0, 0.0], [0.0, 3.318, 0.0], [0.0, 0.0, 38.4]], "symbols": "P Ta P Ta P Ta P Ta P Ta Si Mo Si Si Mo Si Si Mo Si", "substrate_atoms": 10, "positions_from_the_learned_potential_A": [[1.66, 1.65, 7.16], [0.01, 3.3, 8.08], [0.0, 1.65, 10.02], [1.66, 3.31, 10.98], [0.0, 0.0, 12.86], [1.66, 1.66, 13.8], [1.65, 0.0, 15.69], [3.31, 1.66, 16.61], [1.65, 1.67, 18.51], [3.31, 0.01, 19.4], [3.31, 1.67, 31.24], [1.65, 0.01, 30.06], [3.31, 1.67, 28.79], [1.65, 0.01, 27.51], [3.31, 1.67, 26.25], [1.65, 0.01, 24.97], [3.31, 1.67, 23.73], [1.65, 0.01, 22.4], [3.31, 1.67, 21.31]], "relaxed_positions_A": [[1.66, 1.65, 7.16], [0.01, 3.3, 8.08], [0.0, 1.65, 10.02], [1.66, 3.31, 10.98], [0.0, 0.0, 12.86], [1.66, 1.66, 13.8], [1.66, 0.0, 15.69], [3.32, 1.66, 16.64], [1.66, 1.66, 18.53], [3.32, 0.0, 19.44], [3.32, 1.66, 31.31], [1.66, 0.0, 30.13], [3.32, 1.66, 28.86], [1.65, 0.0, 27.58], [3.31, 1.66, 26.32], [1.65, 0.0, 25.04], [3.31, 1.66, 23.77], [1.65, 0.0, 22.44], [3.31, 1.66, 21.36]], "largest_force_eV_per_A": 0.015}, "notes_on_the_results": {"warnings": ["TaP has few states at its Fermi level, which its faces, strain or doping can therefore move, and it's calculated without spin–orbit coupling.", "Alone, the slab of TaP has rearranged, moving an atom of Ta by 2.0 Å. Its bare levels are that slab's, and the work is measured against it.", "The new slab is one more start, and not a search of the face's reconstructions, and the second joined cell is one more placing. A lower joined cell would have a higher work, and could have another line-up and dipole. The comparison with measurements had each search's own bare slabs and joined cell, so it doesn't test a work that is found this way."]}, "run_times": ["structure search with the learned potential PET-MAD and D3 (19 atoms): 69 s on 16 vCPUs (AMD EPYC).", "r²SCAN+rVV10 relaxation of a slab in our DFT code, 3 runs (9 to 19 atoms): 25 to 61 s each on 16 vCPUs (AMD EPYC, Intel Xeon).", "r²SCAN+rVV10 single point of a slab in our DFT code, 3 runs (9 to 19 atoms): 15 to 82 s each on 16 vCPUs (AMD EPYC, Intel Xeon).", "r²SCAN+rVV10 single point of a slab in our DFT code, 5 runs (9 to 19 atoms): 34 to 161 s each on 8 vCPUs (AMD EPYC, Intel Xeon).", "r²SCAN+rVV10 relaxation of a slab in our DFT code, 2 runs (10 to 19 atoms): 54 to 60 s each on 8 vCPUs (AMD EPYC).", "search of a film's placings with the learned potential PET-MAD and D3 (19 atoms): 37 s on 16 vCPUs (Intel Xeon)."]}